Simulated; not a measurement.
{"formula": "Ag2SiSe3", "space_group": "Cmc2_1", "property": "band gap", "method": {"name": "HSE06, without phonons or spin–orbit coupling, but for the values that name the coupling", "program": "dft", "known_error": "In our tests on 80 compounds of Cu or Ag, HSE06 missed the measured gap by 0.35 eV on average, and was usually too narrow."}, "notes": ["Coordinates of k are in the reciprocal axes of the conventional cell."], "structure": {"cell": {"a": 11.922, "b": 7.333, "c": 6.635}, "sites": [["Ag", "8b", 0.1435, 0.1347, 0], ["Si", "4a", 0, 0.3433, 0.4625], ["Se", "4a", 0, 0.3645, 0.8232], ["Se", "8b", 0.1601, 0.2025, 0.3851]], "relaxed_in": "r²SCAN+rVV10", "starting_structure": "a calculated one, made by putting other elements into a structure from the Materials Project or the Crystallography Open Database and relaxing it with the learned potential PET-OMat"}, "values": {"band_gap_eV": 1.49, "gap_type": "indirect", "valence_top_at": "zone-boundary point k = (1, 0, 0)", "conduction_bottom_at": "Γ", "least_direct_gap_eV": 1.8, "least_direct_gap_at": "Γ", "band_gap_with_spin_orbit_eV": 1.47}, "ground_state": {"method": "r²SCAN+rVV10", "program": "dft", "energy_above_hull_meV_per_atom": 40, "band_gap_eV": 0.92, "magnetic_order": "none"}, "notes_on_the_results": {"notes": ["The gap with spin–orbit coupling is HSE06's, less the 0.02 eV that the coupling takes from the gap in r²SCAN on this structure.", "The remaining notes are on the crystal's structure and ground state.", "Another structure of this formula, one built by analogy with a form of Ag₂SiS₃, in space group P2_1/c, lies 18 meV per atom below the crystal."]}, "run_times": {"this_property": ["HSE06 single point with band energies (12 atoms, 64 k-points, bands at 1 k-point): 65 s on 16 vCPUs (Intel Xeon).", "r²SCAN single point, 2 runs (12 atoms): 15 s (36 k-points) and 65 s (150 k-points) on 4 vCPUs (AMD EPYC).", "r²SCAN single point with band energies (12 atoms, 96 k-points, bands at 93 k-points): 32 s on 16 vCPUs (AMD EPYC).", "r²SCAN single point with band energies (12 atoms, 96 k-points, bands at 8 k-points): 27 s on 4 vCPUs (AMD EPYC).", "r²SCAN+SOC single point with band energies (12 atoms, 60 k-points, with a search for the band edges over many further k-points): 1.8 min on 16 vCPUs (AMD EPYC).", "Together these used 61 vCPU-minutes.", "Of these, the runs added for a study of the band edges with spin–orbit coupling (methods run: r²SCAN, r²SCAN+SOC) used 44 vCPU-minutes.", "A calculation may also rest on runs that weren't added for it."]}}